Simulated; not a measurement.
{"material": "amorphous Fe₇₄B₁₃Co₇Nb₆", "nominal_atomic_percent": {"B": 13.0, "Co": 7.0, "Fe": 74.0, "Nb": 6.0}, "how_its_cells_were_made": "The learned potential PET-OMat-S 1.0 cooled 4 melts of about 100 atoms (starting temperature 2500 to 2700 K) at 68 to 73 K/ps, with its pressure corrected to DFT's, to 45% of their starting temperature, and then to 300 K in a few ps. VASP, in r²SCAN at one k-point, with collinear spin from a ferromagnetic start, then relaxed each glass's atoms and volume at 0 K. So fast a quench leaves more disorder than a real glass has, and the composition may really crystallise or unmix.", "cell": "Number 2 of 4. One cell's values scatter about the glass's.", "atoms_in_the_cell": {"B": 13, "Co": 7, "Fe": 74, "Nb": 6}, "structure": {"method": "A learned potential's quench, relaxed in r²SCAN by VASP.", "cubic_cell_side_angstrom": 10.456, "positions_angstrom": {"B": [[2.68, 6.77, 3.58], [8.02, 9.39, 3.53], [4.52, 4.59, 3.95], [0.06, 2.25, 4.48], [6.02, 1.58, 8.14], [10.34, 5.35, 7.56], [2.84, 3.12, 7.52], [3.6, 8.21, 10.17], [4.14, 2.67, 0.2], [5.28, 5.5, 6.95], [1.41, 6.06, 4.66], [3.75, 2.79, 4.26], [0.92, 3.01, 9.95]], "Co": [[4.77, 0.87, 9.7], [0.96, 5.45, 9.43], [4.69, 1.09, 3.33], [3.47, 9.63, 8.5], [2.95, 6.19, 10.36], [3.23, 1.34, 1.28], [1.72, 1.0, 7.29]], "Fe": [[6.29, 3.36, 6.98], [6.01, 1.15, 5.75], [10.29, 4.3, 5.59], [3.57, 5.15, 8.28], [0.8, 1.54, 0.92], [8.93, 5.59, 9.18], [1.93, 2.72, 5.59], [2.28, 3.91, 0.81], [2.26, 7.46, 8.34], [1.25, 8.16, 4.03], [8.97, 3.56, 7.86], [10.05, 9.96, 6.9], [4.89, 7.25, 3.52], [8.7, 7.74, 0.18], [1.05, 6.13, 2.09], [8.8, 7.81, 6.65], [1.04, 7.82, 0.25], [9.6, 8.2, 2.4], [9.89, 1.51, 9.13], [7.41, 9.51, 5.95], [7.54, 7.32, 4.3], [8.11, 4.73, 4.01], [0.98, 9.81, 8.84], [4.57, 9.31, 6.21], [3.46, 9.05, 4.12], [8.57, 1.62, 0.94], [7.71, 9.89, 1.42], [10.18, 1.94, 6.52], [8.83, 0.7, 5.02], [7.2, 1.05, 3.24], [5.88, 1.67, 1.26], [2.46, 9.92, 0.18], [3.36, 0.8, 5.13], [7.35, 7.48, 8.57], [4.63, 3.15, 8.75], [4.16, 3.87, 6.02], [6.0, 9.92, 7.94], [2.51, 4.49, 3.99], [8.56, 9.53, 8.72], [6.17, 5.39, 8.74], [5.03, 6.97, 0.74], [1.89, 2.11, 3.16], [0.87, 3.41, 8.03], [8.97, 2.71, 3.14], [0.57, 7.01, 6.35], [4.26, 3.29, 2.29], [6.16, 8.78, 10.14], [9.63, 8.87, 4.78], [2.04, 9.13, 6.4], [0.33, 4.16, 3.2], [8.09, 2.89, 5.48], [7.19, 0.59, 9.79], [10.23, 7.63, 8.63], [2.87, 7.92, 1.83], [6.09, 3.1, 4.0], [1.03, 0.32, 4.92], [5.03, 4.52, 0.3], [8.76, 5.95, 2.13], [3.62, 5.59, 2.16], [7.97, 1.18, 7.41], [4.09, 1.32, 7.3], [9.95, 9.9, 0.33], [5.99, 5.37, 5.06], [5.94, 9.47, 3.96], [6.12, 7.46, 6.35], [6.92, 7.79, 2.03], [2.51, 1.84, 9.38], [7.23, 3.59, 1.75], [2.02, 10.16, 2.56], [4.75, 7.45, 8.42], [1.87, 5.0, 6.67], [9.83, 6.41, 4.27], [6.09, 5.43, 2.62], [7.21, 5.76, 0.34]], "Nb": [[7.23, 3.14, 9.58], [4.75, 9.61, 1.61], [9.75, 4.04, 0.59], [9.93, 0.32, 2.84], [3.5, 6.69, 5.8], [8.01, 5.51, 6.58]]}}, "density": {"method": "The volume that VASP's r²SCAN gave after the learned potential's quench.", "known_error": "Against 31 measured amorphous metals it was 3% high on average, and its root-mean-square error in a change was 9%.", "g_per_cm3": 7.62}}